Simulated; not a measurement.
{"formula": "HfTi3Bi2", "space_group": "C2/m", "property": "orbital make-up of the electronic states", "method": {"name": "r²SCAN, with Löwdin's projections of the states", "program": "our DFT code", "known_error": "In our tests on 61 crystals, our DFT code and VASP agreed within 0.05 eV on a centre and 1 point on a share nine times in ten, but another choice of orbitals often changes a share by 10 to 60% of itself, and typically moves a centre by 0.1 eV, or by 0.3 for an early metal's d and 0.7 for a metal's p."}, "notes": ["Our DFT code projects the states on free atoms' orbitals, made orthogonal by Löwdin's method, and our own script averages over energy, so counts and shares are approximate.", "A shell's centre is the mean energy of the middle 80% of its filled states, over all its element's atoms, and its marks are the means around their 10% and 90% points. Its count includes its share of the bonds, so a formally empty shell has one too.", "Energies are from the Fermi level, and states are counted down to −17 eV. A shell may have gaps between its marks, so its centre is a mean and needn't be a level. Weight in a distant band can pull a mark far out, and the centre too.", "Densities of states are of both spins, and are converged to about 5%, except beside narrow peaks and in dips. Those at the Fermi level are averaged over about 0.1 eV, so beside a steep edge they take in its tail.", "The rest of the states lies in shells that aren't named, such as most elements' outer s, or in no orbital, as between the atoms. Most metals' empty p shells aren't projected on, so their neighbours' counts and shares take in part of that weight.", "These states are calculated without spin–orbit coupling, which would split Bi 6p and Hf 5d.", "The remaining notes are on the crystal's structure and ground state.", "r²SCAN can give a metal moments that are too large, or that the real one lacks, and can choose the wrong order."], "caution": "The crystal's structure or ground state is in some doubt; see the notes after the results.", "values": {"filled_shells": {"Hf 5d": {"electrons_per_atom": 3.1, "centre_eV": -2.14, "lower_mark_eV": null, "upper_mark_eV": -0.4}, "Ti 3d": {"electrons_per_atom": 2.9, "centre_eV": -1.25, "lower_mark_eV": -3.3, "upper_mark_eV": -0.3}, "Bi 6s": {"electrons_per_atom": 1.7, "centre_eV": -11.62, "lower_mark_eV": -12.4, "upper_mark_eV": -8.5}, "Bi 6p": {"electrons_per_atom": 3.7, "centre_eV": -3.31, "lower_mark_eV": -5.2, "upper_mark_eV": -1.3}}, "states_at_the_fermi_level_per_eV_per_atom": 0.52, "mean_states_per_eV_per_atom_in_ranges_from_the_fermi_level": {"−1.5 to 0 eV": 1.01, "−0.3 to 0 eV": 0.73, "0 to 0.3 eV": 0.55, "0 to 1.5 eV": 0.96}, "shares_at_the_fermi_level_percent": {"Ti 3d": 65, "Hf 5d": 20, "Bi 6p": 8, "Bi 6s": 1, "the rest": 6}, "states_at_the_fermi_level_per_eV_per_atom_of_its_element": {"Hf 5d": 0.63, "Ti 3d": 0.68, "Bi 6s": 0.01, "Bi 6p": 0.12}}, "structure": {"cell": {"a": 17.196, "b": 3.788, "c": 10.176, "beta": 122.48}, "sites": [["Hf", "4i", 0.1096, 0, 0.059], ["Ti", "4i", 0.0428, 0, 0.6769], ["Ti", "4i", 0.3244, 0, 0.0973], ["Ti", "4i", 0.4075, 0, 0.4663], ["Bi", "4i", 0.2329, 0, 0.7475], ["Bi", "4i", 0.4691, 0, 0.8007]], "relaxed_in": "r²SCAN", "starting_structure": "a calculated one from the Alexandria database"}, "ground_state": {"method": "r²SCAN", "program": "our DFT code", "energy_above_hull_meV_per_atom": 103, "magnetic_order": "antiferromagnetic"}, "notes_on_the_results": {"notes": ["Part of Hf 5d lies far down, among the s bands, which pull its lower mark down to −6.7 eV, so that isn't given as a value.", "Within 1.5 eV of the Fermi level the density of states, per eV and atom and averaged over about 0.1 eV, is highest (1.45) at the upper end of that range. Within 1.5 eV of the Fermi level it is lowest (0.49) at +0.05 eV.", "The remaining notes are on the crystal's structure and ground state.", "In its magnetic order, a distortion strains the crystal by up to 0.3% and shifts atoms by up to 0.06 Å, which is averaged out in the structure that is given."]}, "run_times": {"this_property": ["Our DFT code, r²SCAN single point with density of states (24 atoms, 100 k-points, 576-point k-mesh for the density of states, spin-polarised): 5.3 min on 16 vCPUs (AMD EPYC)."]}}